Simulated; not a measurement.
{"formula": "V2MoZn", "space_group": "P4/mmm", "property": "magnetic ground state among collinear orders", "method": {"name": "r²SCAN", "program": "dft", "known_error": "On metals of V to Ni other than oxides and halides in our tests, it told rightly whether a magnet has a net moment or is an antiferromagnet in 82 of 96, made strong magnets' net moments 14% too large on average, and gave moments to 13 of 22 that have no magnetic order. Its competing phases and elements may have used any of our builds. Put on one zero, their energies agreed within 0.13 meV per atom in nine of ten, but about one magnetic run in fifty ended in another state."}, "notes": ["The moments are spins alone, and a site's is that within a sphere whose radius is about 0.4 of its atom's shortest bond.", "Plain r²SCAN's moments in the antiferromagnetic metals that we tested were about right where the measured ones are large, but 1 to 2 μB too high where those are about 2 μB or less. Plain r²SCAN also gives moments, small or large, to many metals that have no magnetic order."], "caution": "Some of these results are doubtful; see the notes after them.", "structure": {"cell": {"a": 3.108, "c": 5.861}, "sites": [["V", "2g", 0, 0, 0.2417], ["Mo", "1c", 0.5, 0.5, 0], ["Zn", "1d", 0.5, 0.5, 0.5]], "relaxed_in": "r²SCAN", "starting_structure": "a calculated one from the Alexandria database"}, "values": {"magnetic_order": "antiferromagnetic", "kind_of_order_is_decided_in_this_method": true, "net_moment_μB_per_formula_unit": 0.0, "site_moments_μB": {"V": [0.9, -0.9]}, "list_of_orders": [{"order": "the ground state's order (spins opposed in all of the V–V pairs at 2.81 Å)", "energy_meV_per_magnetic_atom": -16.2}, {"order": "no moments", "energy_meV_per_magnetic_atom": 0}]}, "ground_state": {"method": "r²SCAN", "program": "dft", "energy_above_hull_meV_per_atom": 67}, "notes_on_the_results": {"notes": ["By their coarse meshes of k-points, the list's energies can be several meV off.", "Spins are opposed in all of the V–V pairs at 2.83 Å and in all at 3.03 Å. The spins form alternating (001) layers, 2.8 to 3.0 Å apart.", "This is the lowest state found from 14 collinear starts. The list's distances and energies, per V, are from rougher runs with fewer k-points, on the structure relaxed from parallel spins. With the two compared states relaxed and with the full k-points, this state lies 20 meV per V below the state without moments."]}}